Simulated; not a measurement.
{"formula": "La3PtBi", "space_group": "Pnma", "property": "Bader charges", "method": {"name": "r²SCAN+rVV10, with Bader's analysis of the density", "program": "our DFT code", "known_error": "In our tests on over 100 crystals, our DFT code's and VASP's mean charges of an element differed by 0.01 e in the median, and by about 0.3 e at most, in perchlorates, where our DFT code's match a calculation with all the electrons."}, "notes": ["Sites are numbered by element in the order of the structure's list, and are given only where an element's atoms differ by 0.05 e or more.", "A Bader charge is not an oxidation state: in a salt it's usually smaller, and in an alloy it also counts how the atoms share the space.", "Our own script averages the atoms' charges, and gives any maximum of the density on a bond between two like atoms of a non-metal or metalloid to those atoms.", "Electrons between the atoms, as in an electride, count as an atom's unless the density has a maximum there.", "The values leave out spin–orbit coupling."], "caution": "The crystal's structure or ground state is in some doubt; see the notes after the results.", "structure": {"cell": {"a": 8.335, "b": 4.548, "c": 16.982}, "sites": [["La", "4c", 0.0129, 0.25, 0.0954], ["La", "4c", 0.1605, 0.25, 0.7063], ["La", "4c", 0.3571, 0.25, 0.9489], ["Pt", "4c", 0.2691, 0.25, 0.541], ["Bi", "4c", 0.1336, 0.25, 0.299]], "relaxed_in": "r²SCAN+rVV10", "starting_structure": "a calculated one from the Alexandria database"}, "values": {"mean_charges_e": {"La": 1.28, "Pt": -2.17, "Bi": -1.67}, "charges_of_unlike_sites_e": {"La1": 1.29, "La2": 1.31, "La3": 1.24}, "mean_basin_volumes_Å3": {"La": 26.7, "Pt": 36.9, "Bi": 44.0}}, "ground_state": {"method": "r²SCAN+rVV10", "program": "our DFT code", "energy_above_hull_meV_per_atom": 41, "magnetic_order": "none"}, "notes_on_the_results": {"notes": ["The remaining notes are on the crystal's structure and ground state.", "Started from a learned potential's guess instead, DFT relaxes the crystal into another form, with space group Pnma and 31.60 Å³ per atom, which is 31 meV per atom lower.", "Another structure of this formula, one from Alexandria in space group Pnma too but with its atoms arranged differently, lies 31 meV per atom below the crystal."]}, "run_times": {"this_property": ["Our DFT code, r²SCAN+rVV10 single point with Bader charges (20 atoms, 144 k-points): 69 s on 16 vCPUs (Intel Xeon)."]}}